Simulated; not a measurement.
{"formula": "C21H13NOS2", "space_group": "P-1", "property": "relaxed structure and formation energy", "method": {"name": "r²SCAN+rVV10", "program": "dft", "known_error": "On molecular and organic crystals with hydrogen in our tests, none with a Hubbard U, it put 14 formation energies 0.1 eV per atom below their measured enthalpies, and made volumes 5% too small, on average. Its competing phases and elements may have used any of our builds. Put on one zero, their energies agreed within 0.13 meV per atom in nine of ten, but about one magnetic run in fifty ended in another state."}, "notes": ["The hull is built from a list of measured and predicted phases of these elements, in the same method. Most of those were relaxed by a learned potential and then loosely by DFT, which in a few left the potential's cell as it was.", "The formation energy leaves out zero-point energy, which matters with so much hydrogen.", "The cohesive energy is relative to free atoms, and not to free molecules.", "An organic compound can lie far above the hull and still keep, since its bonds change only over high barriers.", "The groups are judged by their atoms' distances, and leave out bonds to metals.", "A label such as C1 counts that element's sites, in the structure's order.", "The formation energy is relative to graphite, H₂ molecules, O₂ molecules, N₂ molecules and orthorhombic S₈.", "Our list of phases has no other structure of this formula, so none was compared."], "caution": "Some of these results are doubtful; see the notes after them.", "values": {"formation_energy_eV_per_atom": 0.04, "energy_above_hull_meV_per_atom": 242, "cohesive_energy_eV_per_atom": 5.38, "band_gap_eV": 1.44, "gap_is_direct": true, "least_direct_gap_eV": 1.44, "density_g_per_cm3": 1.53, "volume_Å3_per_atom": 10.24, "magnetic_order": "none", "covalent_groups_of_non_metals_per_formula_unit": {"C21H13NOS2": 1}, "dimensions_of_bonding": 0, "is_polar": false, "nearest_neighbours_Å": {"C–H": 1.08, "C–N": 1.17, "C–O": 1.35, "C–C": 1.36, "C–S": 1.75}, "neighbours": {"C1 and C16": "2 C at 1.39 to 1.41 Å (119 to 120° apart) and 1 S at 1.75 Å", "C2 and C15": "2 H at 1.09 to 1.10 Å (108 to 109° apart), 1 C at 1.49 to 1.50 Å and 1 S at 1.81 Å (C–C–S 111 to 113°)", "C3, C4, C6, C11, C13, C18, C19, C20 and C21": "1 H at 1.08 to 1.09 Å and 2 C at 1.38 to 1.41 Å (C–C–C 120 to 121°)", "C5, C7, C9, C12 and C17": "3 C at 1.36 to 1.50 Å", "C8 and C14": "1 O at 1.35 to 1.36 Å and 2 C at 1.36 to 1.45 Å", "C10": "1 N at 1.17 Å and 1 C at 1.39 Å (N–C–C 179°)", "H1, H2, H3, H4, H5, H6, H7, H8, H9, H10, H11, H12 and H13": "1 C at 1.08 to 1.10 Å", "O": "2 C at 1.35 and 1.36 Å (122° apart)", "N": "1 C at 1.17 Å", "S1 and S2": "2 C at 1.75 to 1.81 Å (97 to 99° apart)"}, "lowest_mixture_of_other_formulas": [{"formula": "C", "share_of_atoms": 0.507}, {"formula": "CH4", "space_group": "I-43m", "share_of_atoms": 0.23, "formation_energy_eV_per_atom": -0.258, "structure_is_from": "the Materials Project"}, {"formula": "(NH4)2S5", "space_group": "P2_1/c", "share_of_atoms": 0.148, "formation_energy_eV_per_atom": -0.3, "structure_is_from": "the Materials Project"}, {"formula": "H2O", "space_group": "R-3", "share_of_atoms": 0.079, "formation_energy_eV_per_atom": -1.067, "structure_is_from": "the Materials Project"}, {"formula": "(NH4)2S", "space_group": "Fm-3m", "share_of_atoms": 0.036, "formation_energy_eV_per_atom": -0.377, "structure_is_from": "OQMD"}], "energy_above_that_mixture_meV_per_atom": 242}, "structure": {"cell": {"a": 7.248, "b": 10.033, "c": 11.284, "alpha": 105.77, "beta": 98.83, "gamma": 91.51}, "sites": [["C", "2i", -0.0025, 0.2669, 0.0471], ["C", "2i", 0.0052, 0.5236, 0.197], ["C", "2i", 0.0317, 0.8214, 0.0743], ["C", "2i", 0.0945, 0.0807, 0.8888], ["C", "2i", 0.1107, 0.4677, 0.2954], ["C", "2i", 0.1254, 0.6943, 0.4602], ["C", "2i", 0.1522, 0.2537, 0.135], ["C", "2i", 0.1598, 0.5565, 0.4187], ["C", "2i", 0.1739, 0.3358, 0.2659], ["C", "2i", 0.1893, 0.7688, 0.584], ["C", "2i", 0.255, 0.0735, 0.9715], ["C", "2i", 0.2596, 0.2819, 0.3658], ["C", "2i", 0.2842, 0.1598, 0.0926], ["C", "2i", 0.2962, 0.3699, 0.4833], ["C", "2i", 0.3062, 0.1335, 0.3492], ["C", "2i", 0.3515, 0.1958, 0.6022], ["C", "2i", 0.3703, 0.3343, 0.5966], ["C", "2i", 0.4026, 0.1662, 0.7161], ["C", "2i", 0.4463, 0.4387, 0.705], ["C", "2i", 0.4779, 0.2714, 0.8223], ["C", "2i", 0.4972, 0.5925, 0.1833], ["H", "2i", 0.052, 0.7482, 0.3987], ["H", "2i", 0.0783, 0.3919, 0.7634], ["H", "2i", 0.0737, 0.0116, 0.7948], ["H", "2i", 0.099, 0.5612, 0.1437], ["H", "2i", 0.1531, 0.8109, 0.1397], ["H", "2i", 0.226, 0.066, 0.2634], ["H", "2i", 0.3559, -0.0002, 0.9397], ["H", "2i", 0.4122, 0.1564, 0.1554], ["H", "2i", 0.3806, 0.0607, 0.721], ["H", "2i", 0.4547, 0.1217, 0.3453], ["H", "2i", 0.4362, 0.5109, 0.1006], ["H", "2i", 0.4571, 0.5452, 0.7008], ["H", "2i", 0.4844, 0.7532, 0.0897], ["O", "2i", 0.2599, 0.5052, 0.5065], ["N", "2i", 0.2454, 0.8294, 0.6877], ["S", "2i", 0.1619, 0.6079, 0.9103], ["S", "2i", 0.2459, 0.0634, 0.4716]], "relaxed_in": "r²SCAN+rVV10", "before_relaxation": {"source": "a measured one from the Crystallography Open Database", "space_group": "P-1", "cell": {"a": 7.354, "b": 10.16, "c": 11.44, "alpha": 106.88, "beta": 98.32, "gamma": 93.54}, "sites": [["C", "2i", 0.0002, 0.2655, 0.0493], ["C", "2i", 0.0056, 0.5213, 0.1973], ["C", "2i", 0.0267, 0.8212, 0.072], ["C", "2i", 0.099, 0.0832, 0.8914], ["C", "2i", 0.1118, 0.4669, 0.2958], ["C", "2i", 0.1267, 0.6926, 0.459], ["C", "2i", 0.1526, 0.2534, 0.1365], ["C", "2i", 0.1603, 0.5572, 0.4193], ["C", "2i", 0.1736, 0.3367, 0.2672], ["C", "2i", 0.1922, 0.7691, 0.5839], ["C", "2i", 0.2562, 0.0767, 0.9735], ["C", "2i", 0.2582, 0.2836, 0.3678], ["C", "2i", 0.2842, 0.1617, 0.0947], ["C", "2i", 0.2946, 0.3707, 0.4837], ["C", "2i", 0.3011, 0.1349, 0.3513], ["C", "2i", 0.3499, 0.1995, 0.6027], ["C", "2i", 0.368, 0.3364, 0.5974], ["C", "2i", 0.4047, 0.1699, 0.7151], ["C", "2i", 0.4458, 0.4396, 0.7045], ["C", "2i", 0.4802, 0.2739, 0.8203], ["C", "2i", 0.4961, 0.5915, 0.1849], ["H", "2i", 0.064, 0.7431, 0.4062], ["H", "2i", 0.065, 0.4038, 0.7671], ["H", "2i", 0.085, 0.0271, 0.8088], ["H", "2i", 0.085, 0.5549, 0.1496], ["H", "2i", 0.135, 0.8131, 0.1301], ["H", "2i", 0.229, 0.0726, 0.275], ["H", "2i", 0.342, 0.0137, 0.9464], ["H", "2i", 0.39, 0.1571, 0.1482], ["H", "2i", 0.391, 0.0799, 0.7203], ["H", "2i", 0.433, 0.122, 0.3495], ["H", "2i", 0.438, 0.5185, 0.111], ["H", "2i", 0.455, 0.5308, 0.6967], ["H", "2i", 0.486, 0.7473, 0.1013], ["O", "2i", 0.2592, 0.5069, 0.5076], ["N", "2i", 0.2495, 0.8298, 0.6849], ["S", "2i", 0.1582, 0.6104, 0.9078], ["S", "2i", 0.2411, 0.0683, 0.4729]]}}, "measured": ["Measured at 152 K: a = 7.354 Å, b = 10.160 Å, c = 11.440 Å, α = 106.88°, β = 98.32° and γ = 93.54° (Kumar et al., CrystEngComm, 2013; COD 7210437). The relaxed volume is 3.2% smaller. In the measured cell, the relaxed fractional coordinates put every atom but H within 0.07 Å of its measured place, and every H within 0.21 Å. A measured place of H is often rough, above all where it was found with X-rays, which hardly see H and put it too near the atom that it is bonded to."], "notes_on_the_results": {"notes": ["DFT reaches this structure both by itself and after a learned potential has taken the relaxation's first steps. No distortion of lower symmetry was looked for, except any that an order of spins or orbitals brings, so the crystal may be unstable against one.", "The strongest bonds, judged by their lengths, form separate C₂₁H₁₃ONS₂ groups, and the shortest contact between those is H–H at 2.23 Å. Between atoms other than H it is C–N at 3.24 Å.", "No moments survive from a start with parallel spins.", "The band gap is direct, at the zone-boundary point k = (0, 0, 0.5). Here k is in the reciprocal axes of the conventional cell.", "In our tests on crystals of molecules, so narrow a gap in r²SCAN+rVV10 was typically 25 to 40% narrower than HSE06's, which may itself be too narrow."]}, "run_times": {"relaxation_and_ground_state": ["The learned potential PET-MAD, first guess at the structure, which DFT may not use (76 atoms): 42 s on 4 vCPUs (Intel Xeon).", "r²SCAN+rVV10 single point, 2 runs (76 atoms, 12 k-points, spin-polarised): 26 to 28 s each on 16 vCPUs (Intel Xeon).", "r²SCAN+rVV10 relaxation, 4 runs (76 atoms): from 17 s (12 k-points, 2 steps) to 1.8 min (12 k-points, 14 steps) on 16 vCPUs, summing to 3.3 min.", "r²SCAN+rVV10 single point with band energies, 2 runs (76 atoms, 12 k-points): 33 s (bands at 38 k-points) and 54 s (bands at 69 k-points) on 16 vCPUs (Intel Xeon).", "Together these used 93 vCPU-minutes."]}}